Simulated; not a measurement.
{"formula": "Rb4CaPu3O12", "space_group": "Im-3m", "property": "Bader charges", "method": {"name": "r²SCAN+U (U = 1 eV on Pu), with Bader's analysis of the density", "program": "our DFT code", "known_error": "In our tests on over 100 crystals, our DFT code's and VASP's mean charges of an element differed by 0.01 e in the median, and by about 0.3 e at most, in perchlorates, where our DFT code's match a calculation with all the electrons."}, "notes": ["Sites are numbered by element in the order of the structure's list, and are given only where an element's atoms differ by 0.05 e or more.", "A Bader charge is not an oxidation state: in a salt it's usually smaller, and in an alloy it also counts how the atoms share the space.", "Our own script averages the atoms' charges, and gives any maximum of the density on a bond between two like atoms of a non-metal or metalloid to those atoms.", "The values leave out spin–orbit coupling.", "The remaining notes are on the crystal's structure and ground state.", "r²SCAN+U can choose the wrong magnetic order, or give one to a crystal that really has none."], "caution": "The crystal's structure or ground state is in some doubt; see the notes after the results.", "structure": {"cell": {"a": 8.617}, "sites": [["Rb", "8c", 0.25, 0.25, 0.25], ["Ca", "2a", 0, 0, 0], ["Pu", "6b", 0, 0.5, 0.5], ["O", "12d", 0.25, 0, 0.5], ["O", "12e", 0.2767, 0, 0]], "relaxed_in": "r²SCAN+U (U = 1 eV on Pu)", "starting_structure": "a calculated one from the Alexandria database"}, "values": {"mean_charges_e": {"Rb": 0.85, "Ca": 1.64, "Pu": 2.68, "O": -1.09}, "charges_of_unlike_sites_e": {"O1": -1.12, "O2": -1.06}, "mean_basin_volumes_Å3": {"Rb": 22.4, "Ca": 12.3, "Pu": 13.8, "O": 14.7}}, "ground_state": {"method": "r²SCAN+U", "program": "our DFT code", "energy_above_hull_meV_per_atom": 0, "magnetic_order": "ferromagnetic"}, "notes_on_the_results": {"notes": ["The remaining notes are on the crystal's structure and ground state.", "The ground state's moments on plutonium are the spins alone, without the orbital moments that spin–orbit coupling brings. The real moments on plutonium, and their order, may be quite different, or they may vanish.", "An order of the f orbitals shifts atoms by up to 0.08 Å, which is averaged out in the structure that is given."]}, "run_times": {"this_property": ["Our DFT code, r²SCAN+U single point with Bader charges (20 atoms, 256 k-points, spin-polarised): 1.8 min on 16 vCPUs (Intel Xeon)."]}}